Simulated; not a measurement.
{"formula": "YZrFe2Ge2C", "space_group": "Cm", "property": "magnetic ground state among collinear orders", "method": {"name": "r²SCAN", "program": "dft", "known_error": "On metals of V to Ni other than oxides and halides in our tests, it told rightly whether a magnet has a net moment or is an antiferromagnet in 82 of 96, made strong magnets' net moments 14% too large on average, and gave moments to 13 of 22 that have no magnetic order. Its competing phases and elements may have used any of our builds. Put on one zero, their energies agreed within 0.13 meV per atom in nine of ten, but about one magnetic run in fifty ended in another state."}, "notes": ["The moments are spins alone, and a site's is that within a sphere whose radius is about 0.4 of its atom's shortest bond.", "A label such as Fe1 counts that element's sites, in the structure's order.", "r²SCAN puts the magnetic metals Cr, Fe and Co too low in energy beside many of their compounds, so one that has been made can seem unstable, most of all where that element is among its competing phases.", "Plain r²SCAN's moments in the antiferromagnetic metals that we tested were about right where the measured ones are large, but 1 to 2 μB too high where those are about 2 μB or less. Plain r²SCAN also gives moments, small or large, to many metals that have no magnetic order."], "caution": "Some of these results are doubtful; see the notes after them.", "values": {"magnetic_order": "antiferromagnetic", "kind_of_order_is_decided_in_this_method": true, "net_moment_μB_per_formula_unit": 0.0, "site_moments_μB": {"Fe1": [2.29, -2.29], "Fe2": [2.25, -2.25], "Ge1": [0.03, -0.03], "Ge2": [0.03, -0.03]}, "list_of_orders": [{"order": "spins opposed in half of the Fe1–Fe2 pairs at 2.74 Å, all at 3.60 Å, half at 5.51 Å and all at 5.54 Å", "energy_meV_per_magnetic_atom": -55}, {"order": "spins opposed in half of the Fe1–Fe2 pairs at 2.74 Å, all at 3.60 Å, half at 5.51 Å and none at 5.54 Å", "energy_meV_per_magnetic_atom": -48}, {"order": "the ground state's order (spins opposed in none of the Fe1–Fe2 pairs at 2.74 Å, all at 3.60 Å, all at 5.51 Å and none at 5.54 Å)", "energy_meV_per_magnetic_atom": -46}, {"order": "spins opposed in none of the Fe1–Fe2 pairs at 2.74 Å, all at 3.60 Å, none at 5.51 Å and all at 5.54 Å", "energy_meV_per_magnetic_atom": -33}, {"order": "spins opposed in all of the Fe1–Fe2 pairs at 2.74 Å, all at 3.60 Å, none at 5.51 Å and none at 5.54 Å", "energy_meV_per_magnetic_atom": -19.3}, {"order": "spins opposed in all of the Fe1–Fe2 pairs at 2.74 Å, all at 3.60 Å, all at 5.51 Å and all at 5.54 Å", "energy_meV_per_magnetic_atom": 0}]}, "structure": {"cell": {"a": 10.491, "b": 3.712, "c": 6.834, "beta": 124.75}, "sites": [["Y", "2a", 0, 0, 0], ["Zr", "2a", 0.1247, 0, 0.5672], ["Fe", "2a", 0.3623, 0, 0.2076], ["Fe", "2a", 0.766, 0, 0.3656], ["Ge", "2a", 0.4155, 0, 0.6139], ["Ge", "2a", 0.7063, 0, 0.9483], ["C", "2a", 0.5691, 0, 0.3075]], "relaxed_in": "r²SCAN", "starting_structure": "a calculated one from the Open Quantum Materials Database"}, "ground_state": {"method": "r²SCAN", "program": "dft", "energy_above_hull_meV_per_atom": 84}, "notes_on_the_results": {"notes": ["By their coarse meshes of k-points, the list's energies can be several meV off.", "Spins are parallel out to 2.62 Å, and opposed in all of the Fe1–Fe2 pairs at 3.73 Å and in all at 5.26 Å.", "This is the lowest state found from 21 collinear starts. The list's distances and energies, per Fe, are from rougher runs with fewer k-points, on the structure relaxed from parallel spins. With the two compared states relaxed and with the full k-points, this state lies 110 meV per Fe below the state that parallel spins led to. The order that is lowest in the list ends 40 meV per Fe above this one. Some spins of a parallel start turned over by themselves, so there is no relaxed parallel state to compare with. The list leaves out further states, from −44 up.", "By our own fit to the orders' energies, the couplings compete. So a non-collinear order, which this search leaves out, may be lower.", "This order ends lower than in the list, after a relaxation that strains the crystal by up to 3.0% and shifts atoms by up to 0.09 Å."]}}